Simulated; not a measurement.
{"material": "amorphous SiO₂/largely crystalline HfO₂ with an oxide layer of 50% Nb and 50% Sc", "family": "dipole layers between amorphous silica and largely crystalline hafnia", "design": {"dopant": "Sc", "codopant": "Nb", "share": 50}, "added_cations_1e14_per_cm2": {"Nb": 3.63, "Sc": 3.63}, "method": "Learned potentials made this structure. NEP89 quenched the two films, and PET-MAD relaxed them, and then, with every mass set to 25 u, melted the middle of the stack at 5000 K, held it at 3200 K for 4.5 ps, cooled it to 1400 K in 9 ps and then to 100 K, and relaxed it. r²SCAN at 500 eV (PAW, Γ point, dipole correction) then relaxed it for up to 12 steps, towards 0.12 eV/Å. Atoms tagged 0 stayed where the potentials put them, and those tagged 2 moved as one body. The undoped stacks' and crystalline oxides' values were calculated beforehand in the DFT code, with the same PAW files. A threshold shift is the vacuum step of a blank, which is the same stack with a layer of HfO₂, less this stack's.", "check_against_measurements": "This method missed its check: for six elements, differences between mean shifts were 0.32 V off, where 0.25 was allowed and predicting no change gives 0.44. That supports a large change's direction, and not its size. The other quantities are unchecked. No measured shift was compared for Nb. Measured with Sc alone, in other stacks: −0.05 V for a whole film of its oxide, with fixed charge taken out (Adachi et al., ECS Transactions 11(4), 157, 2007).", "limits": "There is no silicon channel, gate metal or fixed charge, and the layer was put at the interface by hand. The potentials have no explicit long-range electrostatics. PET-MAD's energies favour large dipoles more than r²SCAN's do, so it probably exaggerates differences between layers. The slab's free faces can set its gap. The melt's height is fixed by an assumed volume for each oxide, which the added thickness mostly repeats.", "note": "This is one small glass. Its step scatters from glass to glass by 0.6 to 1.2 V, depending on the layer, so only the mean of many is a prediction. A state's shares are as the DFT code divides it among the atoms, and another division would give other shares.", "zero_of_the_shifts": "The blank only adds HfO₂ to HfO₂, which should shift nothing, yet its vacuum step lies 0.26 ± 0.05 V from that of the stack with no layer, for an unknown cause. So the zero of these shifts is unsure by about that much, and those from the blank were mostly more negative than the measured ones. This layer's mean shift is negative from the blank and positive from the stack with no layer, so the calculation doesn't show which way it moves a threshold.", "threshold_shift_of_all_cells_V": {"mean": -0.1, "standard_error": 0.065, "cells": 128, "mean_from_the_stack_with_no_layer": 0.164}, "r2SCAN": {"vacuum_step_hafnia_less_silica_eV": -0.533, "slab_gap_eV": 3.513, "highest_filled_state_shares": {"O": 0.95, "Si": 0.0, "Hf": 0.04, "Nb": 0.0, "Sc": 0.0}, "lowest_empty_state_shares": {"O": 0.31, "Si": 0.0, "Hf": 0.05, "Nb": 0.63, "Sc": 0.01}, "threshold_shift_V": -1.112, "largest_force_left_eV_per_angstrom": 0.102, "dopants": {"Nb": {"effective_coordination_number": 5.25, "oxygen_bond_angstrom": 1.965, "share_of_its_oxygens_on_Si": 0.1, "share_of_its_oxygens_on_Hf": 0.71}, "Sc": {"effective_coordination_number": 4.64, "oxygen_bond_angstrom": 2.04, "share_of_its_oxygens_on_Si": 0.33, "share_of_its_oxygens_on_Hf": 0.5}}, "Si_O_Si_bridges": 43, "oxygens_on_one_Si": 9, "O_O_bonds": 0}, "structure_from_the_learned_potentials": {"cell_angstrom": [10.5, 10.5, 29.0], "elements": "O Si Si O O Si Si O O Si O O Si O O O O O Si O O O O O O O O O Si O O Si O O O Si Si O O O Si O O O Si O O Si O O Si Si Si O Si O O O O Si O O Si Si Si O Si Si O O O O O O Hf O Hf Hf O O O O Hf Hf O Hf O O O O O O Hf Hf O O Hf Hf O O Hf O O Hf Hf O O O O Hf Hf O O Hf O O Hf O O O O O Hf O O Hf O Hf O Hf O O O O Hf O O O Hf O O O O Hf O O Nb O O O O Sc O Nb O O Sc O O O Sc Sc O Nb O O O Nb", "tags": "011101000001011010001111010101010000000011110111101000111001010111011001112211222121221112221211221122122221111211211122121212111222221211221121111111111111111111111111", "positions_angstrom": [[0.079, 10.281, 7.554], [10.039, 3.537, 10.612], [7.368, 5.864, 10.707], [0.898, 3.565, 9.709], [1.404, 2.57, 7.35], [7.307, 3.61, 8.922], [5.028, 10.358, 6.918], [2.867, 2.865, 5.24], [10.083, 4.404, 7.574], [9.795, 4.608, 5.962], [2.537, 8.238, 8.323], [8.806, 3.271, 9.592], [1.362, 2.436, 5.729], [6.337, 10.368, 15.476], [6.046, 9.711, 10.98], [9.0, 10.304, 5.395], [8.472, 7.106, 10.802], [5.268, 10.115, 8.498], [1.043, 3.939, 8.15], [8.203, 4.44, 5.611], [8.15, 9.43, 9.28], [5.941, 6.382, 11.225], [2.782, 3.103, 13.347], [0.05, 8.804, 9.778], [4.459, 1.349, 6.615], [0.896, 10.499, 12.13], [0.972, 0.906, 5.338], [5.94, 7.766, 9.144], [0.024, 10.211, 5.917], [1.929, 5.982, 12.706], [4.045, 9.175, 6.386], [6.421, 3.319, 11.605], [6.815, 3.069, 7.394], [0.403, 8.743, 5.396], [2.076, 5.134, 7.755], [9.358, 0.05, 8.606], [3.682, 5.298, 7.977], [0.218, 3.483, 5.202], [10.279, 6.094, 5.513], [7.656, 1.917, 5.276], [4.871, 6.938, 10.124], [0.059, 7.817, 12.076], [10.333, 4.885, 11.579], [5.035, 3.835, 12.223], [0.621, 7.326, 6.136], [4.158, 5.594, 9.488], [7.586, 4.527, 11.668], [6.356, 9.319, 9.475], [6.854, 1.99, 12.445], [2.228, 7.192, 5.925], [0.952, 9.103, 13.029], [4.264, 2.882, 6.086], [7.805, 0.562, 6.14], [8.265, 0.832, 7.685], [10.105, 0.662, 11.417], [6.282, 2.955, 10.007], [7.301, 5.245, 9.169], [6.435, 10.212, 6.136], [4.238, 3.925, 7.344], [0.833, 6.267, 11.631], [4.31, 6.599, 7.224], [1.216, 6.575, 10.077], [3.308, 7.849, 6.934], [4.193, 3.796, 13.629], [1.104, 7.781, 8.992], [10.022, 0.87, 9.812], [7.058, 3.302, 5.824], [9.332, 8.494, 10.869], [3.814, 7.89, 10.815], [5.545, 3.432, 5.207], [0.199, 7.421, 7.72], [10.119, 2.317, 11.781], [9.778, 7.232, 20.204], [4.524, 2.075, 18.148], [4.224, 3.735, 22.272], [0.342, 3.738, 23.747], [5.763, 8.941, 19.686], [3.132, 7.337, 17.748], [5.639, 5.49, 21.789], [3.109, 5.485, 21.984], [2.784, 0.234, 23.795], [9.776, 8.88, 18.337], [6.887, 1.984, 23.373], [0.654, 5.436, 19.736], [8.361, 5.485, 21.985], [6.888, 8.984, 23.373], [2.02, 2.024, 18.075], [9.83, 1.882, 18.156], [1.737, 9.267, 17.741], [8.033, 7.234, 23.796], [5.592, 3.738, 23.744], [5.636, 1.988, 21.787], [3.206, 3.69, 18.482], [1.638, 8.983, 23.374], [1.561, 4.915, 17.714], [9.779, 3.71, 20.12], [1.638, 5.484, 23.375], [4.225, 7.235, 22.274], [9.681, 0.236, 20.078], [6.916, 3.735, 19.821], [1.638, 1.984, 23.373], [0.342, 0.238, 23.746], [4.732, 0.246, 13.578], [9.475, 3.735, 22.273], [9.474, 7.237, 22.273], [0.342, 7.24, 23.749], [0.387, 1.989, 21.789], [0.535, 4.97, 14.788], [7.023, 0.214, 19.932], [8.394, 7.215, 18.556], [5.757, 5.55, 19.617], [3.11, 8.984, 21.985], [3.565, 0.094, 16.195], [9.536, 1.961, 16.032], [8.034, 0.234, 23.795], [1.83, 3.743, 19.977], [0.148, 8.798, 16.405], [4.452, 3.773, 20.109], [2.783, 7.232, 23.797], [3.11, 1.987, 21.984], [6.991, 7.264, 19.991], [8.36, 8.986, 21.984], [3.232, 0.327, 18.278], [2.784, 3.734, 23.798], [4.171, 5.552, 18.128], [9.474, 0.236, 22.271], [4.48, 0.266, 20.053], [5.909, 1.988, 19.636], [7.308, 9.036, 18.159], [4.223, 0.236, 22.272], [5.592, 0.239, 23.745], [0.389, 5.49, 21.79], [8.36, 1.986, 21.983], [5.591, 7.238, 23.748], [0.733, 8.94, 19.697], [0.388, 8.988, 21.789], [1.77, 7.18, 19.394], [4.515, 7.238, 20.157], [6.889, 5.484, 23.374], [5.639, 8.988, 21.79], [9.447, 7.13, 16.416], [7.412, 1.794, 18.073], [8.034, 3.734, 23.797], [0.658, 1.985, 19.653], [7.188, 5.6, 18.117], [3.935, 7.832, 15.915], [4.686, 9.542, 15.191], [4.113, 5.207, 14.349], [1.773, 0.204, 19.849], [0.222, 9.185, 14.434], [9.306, 10.481, 16.567], [4.442, 9.256, 12.111], [4.906, 8.171, 13.674], [6.274, 1.45, 14.217], [2.482, 8.714, 13.14], [9.386, 3.938, 16.563], [3.306, 6.927, 14.105], [1.502, 7.116, 16.345], [9.715, 5.582, 18.377], [7.865, 1.992, 14.969], [8.441, 3.84, 18.492], [0.931, 3.509, 13.495], [9.033, 9.903, 11.688], [8.425, 0.194, 18.523], [0.366, 2.107, 14.681], [5.126, 2.822, 14.643], [4.324, 8.951, 18.233], [0.142, 5.527, 16.47]]}, "structure_after_r2SCAN": {"cell_angstrom": [10.5, 10.5, 29.0], "elements": "O Si Si O O Si Si O O Si O O Si O O O O O Si O O O O O O O O O Si O O Si O O O Si Si O O O Si O O O Si O O Si O O Si Si Si O Si O O O O Si O O Si Si Si O Si Si O O O O O O Hf O Hf Hf O O O O Hf Hf O Hf O O O O O O Hf Hf O O Hf Hf O O Hf O O Hf Hf O O O O Hf Hf O O Hf O O Hf O O O O O Hf O O Hf O Hf O Hf O O O O Hf O O O Hf O O O O Hf O O Nb O O O O Sc O Nb O O Sc O O O Sc Sc O Nb O O O Nb", "tags": "011101000001011010001111010101010000000011110111101000111001010111011001112211222121221112221211221122122221111211211122121212111222221211221121111111111111111111111111", "positions_angstrom": [[0.079, 10.281, 7.554], [10.013, 3.535, 10.59], [7.368, 5.845, 10.712], [0.883, 3.557, 9.704], [1.404, 2.57, 7.35], [7.292, 3.611, 8.92], [5.028, 10.358, 6.918], [2.867, 2.865, 5.24], [10.083, 4.404, 7.574], [9.795, 4.608, 5.962], [2.537, 8.238, 8.323], [8.791, 3.253, 9.568], [1.362, 2.436, 5.729], [6.047, 10.432, 15.573], [6.065, 9.702, 10.966], [9.0, 10.304, 5.395], [8.467, 7.097, 10.799], [5.268, 10.115, 8.498], [1.043, 3.939, 8.15], [8.203, 4.44, 5.611], [8.139, 9.43, 9.245], [5.95, 6.387, 11.226], [2.736, 3.117, 13.298], [0.035, 8.808, 9.758], [4.459, 1.349, 6.615], [0.882, 10.507, 12.092], [0.972, 0.906, 5.338], [5.934, 7.766, 9.134], [0.024, 10.211, 5.917], [1.934, 5.98, 12.643], [4.045, 9.175, 6.386], [6.368, 3.288, 11.58], [6.815, 3.069, 7.394], [0.403, 8.743, 5.396], [2.076, 5.134, 7.755], [9.358, 0.05, 8.606], [3.682, 5.298, 7.977], [0.218, 3.483, 5.202], [10.279, 6.094, 5.513], [7.656, 1.917, 5.276], [4.88, 6.939, 10.127], [0.066, 7.812, 12.039], [10.296, 4.896, 11.533], [4.978, 3.843, 12.153], [0.621, 7.326, 6.136], [4.17, 5.595, 9.482], [7.551, 4.489, 11.65], [6.368, 9.314, 9.462], [6.732, 1.944, 12.399], [2.228, 7.192, 5.925], [0.948, 9.116, 12.989], [4.264, 2.882, 6.086], [7.805, 0.562, 6.14], [8.265, 0.832, 7.685], [10.077, 0.661, 11.407], [6.251, 2.951, 9.974], [7.302, 5.245, 9.165], [6.435, 10.212, 6.136], [4.238, 3.925, 7.344], [0.816, 6.254, 11.597], [4.31, 6.599, 7.224], [1.202, 6.567, 10.048], [3.308, 7.849, 6.934], [4.155, 3.791, 13.571], [1.099, 7.789, 8.988], [10.018, 0.874, 9.804], [7.058, 3.302, 5.824], [9.341, 8.472, 10.875], [3.814, 7.869, 10.835], [5.545, 3.432, 5.207], [0.199, 7.421, 7.72], [10.078, 2.317, 11.76], [9.514, 7.204, 20.031], [4.27, 2.059, 17.978], [3.956, 3.72, 22.092], [0.074, 3.723, 23.566], [5.556, 8.959, 19.496], [2.951, 7.374, 17.698], [5.371, 5.475, 21.609], [2.841, 5.47, 21.804], [2.516, 0.219, 23.614], [9.564, 8.842, 18.193], [6.619, 1.969, 23.192], [0.387, 5.392, 19.562], [8.093, 5.471, 21.804], [6.62, 8.969, 23.192], [1.76, 1.997, 17.917], [9.6, 1.82, 18.016], [1.557, 9.231, 17.65], [7.765, 7.219, 23.616], [5.324, 3.723, 23.564], [5.368, 1.973, 21.607], [2.939, 3.668, 18.314], [1.37, 8.968, 23.194], [1.239, 4.775, 17.567], [9.523, 3.689, 19.925], [1.37, 5.469, 23.194], [3.957, 7.22, 22.093], [9.423, 0.209, 19.917], [6.66, 3.735, 19.645], [1.37, 1.969, 23.192], [0.074, 0.223, 23.565], [4.604, 0.258, 13.547], [9.207, 3.72, 22.092], [9.206, 7.222, 22.092], [0.074, 7.225, 23.568], [0.119, 1.974, 21.608], [0.325, 4.978, 14.627], [6.778, 0.21, 19.768], [8.144, 7.204, 18.393], [5.495, 5.531, 19.423], [2.842, 8.969, 21.804], [3.191, 0.111, 15.997], [9.451, 1.914, 15.914], [7.766, 0.219, 23.615], [1.594, 3.719, 19.842], [-0.062, 8.738, 16.301], [4.202, 3.76, 19.928], [2.515, 7.217, 23.617], [2.842, 1.972, 21.803], [6.72, 7.248, 19.815], [8.092, 8.971, 21.804], [2.967, 0.328, 18.138], [2.516, 3.719, 23.618], [3.902, 5.521, 17.945], [9.206, 0.221, 22.091], [4.224, 0.235, 19.874], [5.659, 1.984, 19.462], [7.105, 9.029, 18.007], [3.955, 0.221, 22.091], [5.324, 0.224, 23.565], [0.121, 5.475, 21.61], [8.092, 1.971, 21.802], [5.323, 7.223, 23.568], [0.5, 8.903, 19.56], [0.12, 8.973, 21.608], [1.519, 7.129, 19.261], [4.214, 7.275, 19.878], [6.621, 5.469, 23.194], [5.371, 8.973, 21.609], [9.192, 7.117, 16.226], [7.175, 1.795, 17.929], [7.766, 3.719, 23.616], [0.421, 1.975, 19.512], [6.923, 5.59, 17.942], [3.613, 7.814, 15.756], [4.431, 9.557, 15.19], [4.128, 5.2, 14.293], [1.524, 0.194, 19.708], [0.156, 9.165, 14.353], [9.102, 10.441, 16.423], [4.442, 9.306, 12.083], [4.91, 8.223, 13.64], [6.155, 1.397, 14.196], [2.477, 8.742, 13.091], [9.147, 3.881, 16.394], [3.374, 6.917, 13.902], [1.216, 7.054, 16.418], [9.443, 5.574, 18.196], [7.809, 1.885, 14.826], [8.167, 3.835, 18.302], [0.869, 3.46, 13.459], [9.02, 9.891, 11.666], [8.201, 0.197, 18.36], [0.329, 2.033, 14.605], [5.073, 2.819, 14.587], [4.216, 9.017, 17.926], [-0.112, 5.504, 16.318]]}, "run_times": ["melt and quench of 2 cells with the learned potential PET-MAD, 64 runs (168 atoms): 2,104 to 5,550 s each on 4 vCPUs (AMD EPYC, Intel Xeon).", "r²SCAN relaxation, 128 runs (168 atoms): 101 to 1,248 s each on 16 vCPUs (AMD EPYC, Intel Xeon).", "HSE06 single point, 4 runs (168 atoms): 422 to 907 s each on 16 vCPUs (AMD EPYC, Intel Xeon)."]}